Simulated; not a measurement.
{"formula": "Sr2P7Br", "space_group": "P2_13", "property": "band gap", "method": {"name": "HSE06, without phonons or spin–orbit coupling, but for the values that name the coupling", "program": "dft", "known_error": "In our tests on 150 semiconductors to which it gave 1 to 4 eV, HSE06 missed the measured gap by 0.3 eV on average, and was up to about 1 eV too narrow in ionic ones."}, "notes": ["HSE06's band edges were sought on its k-mesh, at points where the ground state's bands lie at or near their edges, and where its own levels pointed to a narrower gap. So a place that symmetry doesn't fix is usually taken from those bands, and is only rough.", "Coordinates of k are in the reciprocal axes of the conventional cell."], "structure": {"cell": {"a": 9.892}, "sites": [["Sr", "4a", 0.087, 0.087, 0.087], ["Sr", "4a", 0.3516, 0.3516, 0.3516], ["P", "4a", 0.5356, 0.5356, 0.5356], ["P", "12b", 0.0572, 0.3819, 0.2175], ["P", "12b", 0.1119, 0.77, 0.2021], ["Br", "4a", 0.9039, 0.9039, 0.9039]], "relaxed_in": "r²SCAN", "starting_structure": "a calculated one from the Materials Project"}, "values": {"band_gap_eV": 2.83, "gap_type": "indirect", "valence_top_at": "near k = (0.22, 0.11, 0.11)", "conduction_bottom_at": "Γ", "least_direct_gap_eV": 2.86, "least_direct_gap_at": "near k = (0.11, 0.11, 0.11)", "band_gap_with_spin_orbit_eV": 2.83}, "ground_state": {"method": "r²SCAN", "program": "dft", "energy_above_hull_meV_per_atom": 0, "band_gap_eV": 2.4, "magnetic_order": "none"}, "notes_on_the_results": {"notes": ["At their nearest, the two edges' k-points lie 0.17 Å⁻¹ apart.", "Spin–orbit coupling doesn't change the gap in r²SCAN on this structure, and so is taken not to change HSE06's."]}, "run_times": {"this_property": ["HSE06 single point with band energies (40 atoms, 3×3×3 k-mesh, bands at 5 k-points): 97 s on 32 vCPUs (AMD EPYC).", "r²SCAN+SOC single point with band energies (40 atoms, 3×3×3 k-mesh, with a search for the band edges over many further k-points): 3.1 min on 16 vCPUs (AMD EPYC).", "Together these used 1.7 vCPU-hours.", "Of these, the runs added for a study of the band edges with spin–orbit coupling (methods run: r²SCAN+SOC) used 49 vCPU-minutes.", "A calculation may also rest on runs that weren't added for it."]}}